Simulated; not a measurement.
{"formula": "BaZn2H6", "space_group": "C2/m", "property": "effective masses", "method": {"name": "r²SCAN without spin–orbit coupling or phonons, as the bare bands' conductivity masses, averaged over each edge's carriers at 300 K", "program": "The DFT code and BoltzTraP2 26.3.1", "known_error": "In our tests against HSE06 with spin–orbit coupling, r²SCAN's mean masses were 8% off for the electrons of 12 semiconductors and 13% off for the holes of nine, which were mostly too light."}, "notes": ["A carrier's mass is the harmonic mean over directions.", "The distance to the next band is the least at one k-point, among the states within 0.1 eV of the edge.", "Coordinates of k are in the reciprocal axes of the conventional cell.", "The remaining notes are on the crystal's structure and ground state.", "The gap in r²SCAN is typically 20 to 30% too narrow, by our tests."], "values": {"electron_mass_mₑ": 0.41, "electron_masses_by_direction_mₑ": {"at 2° from the normal to the bc plane": 0.32, "at 2° from c": 0.42, "along b": 0.57}, "electron_density_of_states_mass_mₑ": 0.41, "effective_density_of_conduction_states_at_300_K_per_cm3": 6.7e+18, "conduction_bottom_at": "Γ", "distance_to_the_next_conduction_band_eV": 1.57, "hole_mass_mₑ": 0.8, "hole_masses_by_direction_mₑ": {"along b": 0.45, "at 14° from the normal to the bc plane": 0.85, "at 14° from c": 2.5}, "hole_density_of_states_mass_mₑ": 1.6, "effective_density_of_valence_states_at_300_K_per_cm3": 5.1e+19, "valence_top_at": "near k = (0.6, 0, 0.29)", "distance_to_the_next_valence_band_eV": 0.95}, "structure": {"cell": {"a": 5.491, "b": 8.517, "c": 4.865, "beta": 98.6}, "sites": [["Ba", "2a", 0, 0, 0], ["Zn", "4h", 0, 0.3514, 0.5], ["H", "4i", 0.2893, 0, 0.5633], ["H", "8j", 0.1316, 0.2774, 0.7811]], "relaxed_in": "r²SCAN", "starting_structure": "a calculated one from the Alexandria database"}, "ground_state": {"method": "r²SCAN", "program": "dft", "energy_above_hull_meV_per_atom": 48, "magnetic_order": "none"}, "run_times": {"this_property": ["r²SCAN single point with band energies, 2 runs (9 atoms, 96 k-points): 6 s (bands at 1 k-point) and 14 s (bands at 150 k-points) on 4 vCPUs (Intel Xeon).", "r²SCAN single point with band energies, 4 runs (9 atoms, 96 k-points): from 4 s (bands at 249 k-points) to 6 s (bands at 320 k-points) on 16 vCPUs, summing to 20 s.", "BoltzTraP2, band interpolation and Boltzmann transport (9 atoms, 2 bands, 659 irreducible k-points): 12 s on 4 vCPUs (AMD EPYC).", "Together these used 7.5 vCPU-minutes."]}}